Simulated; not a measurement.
{"material": "amorphous Lu₀.₉Al₀.₁O₁.₅ on GaP", "family": "amorphous insulators on silicon, germanium and other cubic channels", "design": {"channel": "GaP", "host": "Lu", "guest": "Al", "share": 0.1, "nitrogen": 0}, "what": "one periodic stack of amorphous Lu₀.₉Al₀.₁O₁.₅ and GaP(001), with two interfaces", "formula": "Al5Ga48Lu43O84P40", "method": "A stack is periodic, with two abrupt interfaces on GaP(001), and has no native oxide, interlayer, hydrogen or fixed charge. Both of the channel's faces end in Ga. The insulator has just enough extra anions to take the electrons of the faces' cut bonds. The insulator was melted and quenched between the faces by the learned potential PET-MAD, with every mass set to 25 u, under restraints that keep the channel whole, its back bonds free of anions, the anions apart and the film unpolarised. Then r²SCAN relaxed it for up to about eight steps at one k-point, with the channel's inner planes held, and lined up the two sides by the potentials at their atoms. The insulator's edges are medians over 6 cells of the glass alone, which PET-MAD quenched and r²SCAN relaxed. They are from PBE0 with 1/ε∞ of exact exchange, in one snapshot of PET-MAD's zero-point and 300 K vibrations. The channel's edges are HSE06's at r²SCAN's lattice, with the valence edge raised as spin–orbit coupling raises r²SCAN's. The code is our DFT code, but for the channel's lattice and spin–orbit shift and the glass's ε∞, which are VASP's.", "check_against_measurements": {"summary": "This method failed its check, against internal photoemission from one group on 12 channels and photoemission from seven groups on silicon. Between channels, a change in the insulator's conduction edge over the channel's valence edge was 0.68 eV off (root mean square), where 0.5 was allowed and predicting no change gives 0.70. A change of insulator was 0.69 eV off for electrons, against 0.64, and 0.87 for holes, against 0.92. Without silica, both were about twice as far off as predicting no change. Against internal photoemission, the conduction edges of insulators other than silica lay 0.5 eV too low on silicon, on average, and 0.5 eV too high on germanium. Barriers for holes were 0.7 eV too high on average, and Al₂O₃'s and HfO₂'s on silicon 0.9 to 2.3 eV too high. Nine of the alloy channels weren't compared, SiGe among them. The channel's gap, which the barrier for electrons subtracts, is unchecked, as are the density, the permittivity and the bonds.", "properties": {}}, "caveats": ["The potential feels no long-range field, and it sets where the ions near the interface end up, and so the interface's dipole. Melting eight pairs again in r²SCAN moved their mean barriers by up to 0.7 eV, and the standard errors leave that out.", "A stack has a gap if r²SCAN gives it over 0.3 eV at its one k-point. The others are averaged in, and the mean is unsound if they are the majority.", "By our own rule, a cell is partly crystallised if its cations' strongest Bragg peak is over half a perfect crystal's. Glassy ones have 0.15 to 0.4 of it, and some lie between.", "The hybrid's gaps of these glasses can miss those of real films by about 2 eV either way. Silica's is 9.9 eV against a measured 8.9 (Afanas'ev and Stesmans, 2000)."], "this_stack": {"electron_barrier_ev": 1.36, "hole_barrier_ev": 2.125, "r2scan_gap_at_one_k_point_ev": 2.059}, "mean_of_all_stacks": {"electron_barrier_ev": 1.493, "hole_barrier_ev": 1.993, "percent_with_a_gap": 100.0}, "partly_crystallised": false, "strongest_bragg_peak_of_the_cations": 0.205, "mean_atom_of_the_channel_faces": {"bonds_to_insulator_anions": 2.0, "bonds_to_insulator_cations": 0.0, "bonds_along_the_face": 0.0, "share_with_under_four_bonds": 0.062}, "largest_force_left_ev_angstrom": 0.068, "quench_ps": 13.8, "structure_from_learned_potential": {"lattice_angstrom": [[10.9, 0.0, 0.0], [0.0, 10.9, 0.0], [0.0, 0.0, 31.008]], "sites_fractional": [["Ga", 0.0371, 0.9986, 0.4376], ["Ga", 0.2742, 0.3271, 0.4631], ["Ga", 0.9778, 0.4976, 0.4414], ["Ga", 0.3045, 0.7491, 0.4401], ["Ga", 0.4795, 0.9955, 0.4392], ["Ga", 0.7871, 0.2692, 0.4396], ["Ga", 0.5172, 0.4948, 0.4278], ["Ga", 0.7149, 0.729, 0.4384], ["P", 0.1343, 0.3865, 0.4024], ["P", 0.3676, 0.142, 0.4008], ["P", 0.139, 0.8548, 0.3976], ["P", 0.3873, 0.6216, 0.3888], ["P", 0.6427, 0.3616, 0.3922], ["P", 0.8933, 0.1192, 0.3993], ["P", 0.6197, 0.8809, 0.3968], ["P", 0.8659, 0.628, 0.396], ["Ga", 0.0126, 0.256, 0.3541], ["Ga", 0.2564, 0.0051, 0.3541], ["Ga", 0.9982, 0.7485, 0.3522], ["Ga", 0.247, 0.4992, 0.3513], ["Ga", 0.4977, 0.244, 0.3523], ["Ga", 0.7537, 0.0015, 0.3531], ["Ga", 0.5056, 0.7568, 0.3489], ["Ga", 0.7525, 0.5013, 0.3499], ["P", 0.125, 0.125, 0.3076], ["P", 0.375, 0.375, 0.3076], ["P", 0.125, 0.625, 0.3076], ["P", 0.375, 0.875, 0.3076], ["P", 0.625, 0.125, 0.3076], ["P", 0.875, 0.375, 0.3076], ["P", 0.625, 0.625, 0.3076], ["P", 0.875, 0.875, 0.3076], ["Ga", 0.0, 0.0, 0.2636], ["Ga", 0.25, 0.25, 0.2636], ["Ga", 0.0, 0.5, 0.2636], ["Ga", 0.25, 0.75, 0.2636], ["Ga", 0.5, 0.0, 0.2636], ["Ga", 0.75, 0.25, 0.2636], ["Ga", 0.5, 0.5, 0.2636], ["Ga", 0.75, 0.75, 0.2636], ["P", 0.125, 0.375, 0.2197], ["P", 0.375, 0.125, 0.2197], ["P", 0.125, 0.875, 0.2197], ["P", 0.375, 0.625, 0.2197], ["P", 0.625, 0.375, 0.2197], ["P", 0.875, 0.125, 0.2197], ["P", 0.625, 0.875, 0.2197], ["P", 0.875, 0.625, 0.2197], ["Ga", 0.0, 0.25, 0.1758], ["Ga", 0.25, 0.0, 0.1758], ["Ga", 0.0, 0.75, 0.1758], ["Ga", 0.25, 0.5, 0.1758], ["Ga", 0.5, 0.25, 0.1758], ["Ga", 0.75, 0.0, 0.1758], ["Ga", 0.5, 0.75, 0.1758], ["Ga", 0.75, 0.5, 0.1758], ["P", 0.125, 0.125, 0.1318], ["P", 0.375, 0.375, 0.1318], ["P", 0.125, 0.625, 0.1318], ["P", 0.375, 0.875, 0.1318], ["P", 0.625, 0.125, 0.1318], ["P", 0.875, 0.375, 0.1318], ["P", 0.625, 0.625, 0.1318], ["P", 0.875, 0.875, 0.1318], ["Ga", 0.9986, 0.9957, 0.0865], ["Ga", 0.2469, 0.248, 0.0862], ["Ga", 0.0021, 0.4988, 0.0876], ["Ga", 0.252, 0.7499, 0.0871], ["Ga", 0.4944, 0.0007, 0.086], ["Ga", 0.7503, 0.25, 0.0894], ["Ga", 0.5013, 0.5008, 0.09], ["Ga", 0.7497, 0.7584, 0.0867], ["P", 0.1158, 0.3669, 0.0407], ["P", 0.3677, 0.1231, 0.0396], ["P", 0.1321, 0.8769, 0.0405], ["P", 0.3763, 0.6175, 0.0446], ["P", 0.6352, 0.3856, 0.0477], ["P", 0.8586, 0.116, 0.0442], ["P", 0.6178, 0.8788, 0.0394], ["P", 0.8902, 0.6395, 0.0458], ["Ga", 0.9858, 0.2272, 0.0006], ["Ga", 0.2232, 0.0151, 0.9906], ["Ga", 0.0388, 0.7292, 0.997], ["Ga", 0.2627, 0.4814, 0.0014], ["Ga", 0.499, 0.2695, 0.0086], ["Ga", 0.7036, 0.041, 0.9957], ["Ga", 0.5154, 0.7202, 0.0004], ["Ga", 0.7565, 0.5232, 0.0066], ["Lu", 0.6074, 0.395, 0.826], ["O", 0.9894, 0.7952, 0.5372], ["Lu", 0.8878, 0.8868, 0.8969], ["O", 0.4309, 0.8289, 0.8661], ["Lu", 0.651, 0.6237, 0.7197], ["O", 0.9064, 0.2522, 0.9478], ["O", 0.03, 0.5393, 0.8057], ["O", 0.6059, 0.6101, 0.4597], ["O", 0.0783, 0.2193, 0.6731], ["O", 0.0896, 0.0095, 0.4937], ["O", 0.195, 0.89, 0.6573], ["Lu", 0.1086, 0.7213, 0.82], ["O", 0.3254, 0.2111, 0.5068], ["Lu", 0.4743, 0.4189, 0.6365], ["O", 0.3133, 0.11, 0.8188], ["O", 0.2245, 0.7951, 0.5706], ["O", 0.8419, 0.5956, 0.7101], ["Lu", 0.3662, 0.8547, 0.6882], ["Lu", 0.6511, 0.9149, 0.5317], ["O", 0.3866, 0.3722, 0.9741], ["O", 0.9237, 0.0771, 0.8824], ["Lu", 0.7843, 0.9126, 0.6498], ["O", 0.0627, 0.3849, 0.8851], ["O", 0.7642, 0.8076, 0.4872], ["Lu", 0.6019, 0.9191, 0.7415], ["O", 0.9194, 0.8609, 0.6954], ["Al", 0.9957, 0.9521, 0.5373], ["O", 0.399, 0.3607, 0.853], ["O", 0.8538, 0.5674, 0.8773], ["O", 0.4086, 0.548, 0.5803], ["O", 0.6281, 0.2724, 0.65], ["O", 0.5089, 0.083, 0.8957], ["O", 0.5085, 0.0323, 0.6859], ["O", 0.6262, 0.9327, 0.6011], ["O", 0.8064, 0.2824, 0.7285], ["O", 0.5896, 0.5862, 0.8492], ["O", 0.314, 0.6592, 0.4897], ["O", 0.4319, 0.4078, 0.4718], ["O", 0.1002, 0.3061, 0.5877], ["Lu", 0.1436, 0.6752, 0.5234], ["O", 0.8978, 0.3667, 0.4681], ["O", 0.6497, 0.1662, 0.5645], ["O", 0.8782, 0.2554, 0.5585], ["O", 0.2827, 0.6124, 0.8014], ["Lu", 0.7657, 0.6778, 0.8268], ["O", 0.6411, 0.8045, 0.6867], ["O", 0.0317, 0.0658, 0.7689], ["O", 0.9821, 0.7608, 0.9413], ["O", 0.4117, 0.8671, 0.7593], ["Lu", 0.0654, 0.1922, 0.9093], ["O", 0.2535, 0.9344, 0.9392], ["O", 0.4155, 0.7636, 0.6337], ["O", 0.2713, 0.6742, 0.6963], ["Lu", 0.7287, 0.3592, 0.5884], ["O", 0.7064, 0.1966, 0.4845], ["O", 0.7433, 0.9913, 0.9393], ["O", 0.459, 0.7715, 0.948], ["O", 0.7592, 0.0081, 0.7638], ["Lu", 0.4408, 0.2708, 0.9137], ["O", 0.6356, 0.5532, 0.6479], ["Lu", 0.8344, 0.683, 0.5367], ["Lu", 0.3086, 0.5094, 0.7356], ["O", 0.2755, 0.4465, 0.6359], ["Lu", 0.4944, 0.5807, 0.5197], ["Lu", 0.5216, 0.1009, 0.6152], ["Al", 0.2142, 0.9276, 0.6023], ["Al", 0.7827, 0.1542, 0.5319], ["O", 0.8246, 0.1088, 0.6501], ["O", 0.6109, 0.178, 0.9735], ["O", 0.2016, 0.8821, 0.8458], ["Lu", 0.9101, 0.4096, 0.841], ["Lu", 0.928, 0.4573, 0.747], ["O", 0.6323, 0.6134, 0.9786], ["Lu", 0.8553, 0.5823, 0.6404], ["Lu", 0.2882, 0.7624, 0.9101], ["O", 0.9819, 0.5827, 0.4942], ["O", 0.4941, 0.5651, 0.7551], ["O", 0.5117, 0.0291, 0.5], ["Lu", 0.0849, 0.7554, 0.6914], ["O", 0.4129, 0.3714, 0.699], ["O", 0.8418, 0.0071, 0.5367], ["O", 0.8034, 0.7507, 0.6083], ["Lu", 0.4623, 0.701, 0.8062], ["Lu", 0.2069, 0.4613, 0.8385], ["O", 0.9894, 0.3036, 0.7893], ["O", 0.8508, 0.5115, 0.5724], ["Lu", 0.7531, 0.1879, 0.9103], ["Al", 0.3705, 0.2558, 0.8096], ["Lu", 0.3247, 0.0211, 0.8782], ["O", 0.1014, 0.1239, 0.9743], ["O", 0.6094, 0.7236, 0.5462], ["Lu", 0.1273, 0.2322, 0.7398], ["O", 0.2612, 0.3462, 0.782], ["O", 0.2627, 0.1889, 0.9043], ["Lu", 0.3062, 0.0226, 0.5168], ["O", 0.8393, 0.4975, 0.9563], ["O", 0.2859, 0.1131, 0.7323], ["Lu", 0.8451, 0.1744, 0.784], ["O", 0.0766, 0.0065, 0.5839], ["O", 0.5147, 0.2526, 0.7834], ["O", 0.1678, 0.6246, 0.8812], ["O", 0.3424, 0.0187, 0.5856], ["Lu", 0.2701, 0.3773, 0.5658], ["O", 0.1419, 0.542, 0.5695], ["O", 0.7194, 0.7897, 0.8842], ["O", 0.7687, 0.2627, 0.8411], ["Lu", 0.9972, 0.4094, 0.5355], ["Lu", 0.9939, 0.1632, 0.6161], ["Lu", 0.0081, 0.5588, 0.9231], ["O", 0.3501, 0.9001, 0.4615], ["Lu", 0.5905, 0.7289, 0.6146], ["Lu", 0.2626, 0.642, 0.618], ["O", 0.8681, 0.3681, 0.6452], ["Lu", 0.6829, 0.5519, 0.9144], ["O", 0.7705, 0.4895, 0.7948], ["O", 0.9229, 0.8081, 0.8268], ["Lu", 0.5724, 0.8928, 0.9095], ["Lu", 0.4547, 0.1995, 0.7204], ["Lu", 0.2332, 0.9721, 0.7794], ["O", 0.4357, 0.2742, 0.5883], ["Al", 0.7793, 0.2525, 0.674], ["O", 0.0487, 0.6096, 0.6478], ["O", 0.1095, 0.4347, 0.7192], ["O", 0.1107, 0.8151, 0.7579], ["O", 0.6065, 0.4225, 0.5404], ["Lu", 0.9289, 0.9057, 0.7621], ["O", 0.1732, 0.3984, 0.5032], ["O", 0.6517, 0.7552, 0.776], ["O", 0.1536, 0.6004, 0.974], ["Lu", 0.5252, 0.2555, 0.5172], ["O", 0.6243, 0.3643, 0.9003], ["Lu", 0.0946, 0.4085, 0.6508]]}, "structure_after_r2scan": {"lattice_angstrom": [[10.9, 0.0, 0.0], [0.0, 10.9, 0.0], [0.0, 0.0, 31.008]], "sites_fractional": [["Ga", 0.0291, 0.9957, 0.4381], ["Ga", 0.2633, 0.3188, 0.463], ["Ga", 0.972, 0.4997, 0.4413], ["Ga", 0.2997, 0.7474, 0.4391], ["Ga", 0.4741, 0.9951, 0.44], ["Ga", 0.7795, 0.2692, 0.4397], ["Ga", 0.5099, 0.4923, 0.4294], ["Ga", 0.7082, 0.7282, 0.4392], ["P", 0.1291, 0.3874, 0.4023], ["P", 0.3649, 0.1416, 0.4004], ["P", 0.1338, 0.8541, 0.3975], ["P", 0.3846, 0.6197, 0.3886], ["P", 0.6377, 0.3629, 0.3924], ["P", 0.8891, 0.1201, 0.3993], ["P", 0.6156, 0.881, 0.397], ["P", 0.8604, 0.6288, 0.3959], ["Ga", 0.0104, 0.2552, 0.3544], ["Ga", 0.2545, 0.0036, 0.3544], ["Ga", 0.9956, 0.747, 0.3522], ["Ga", 0.2449, 0.4975, 0.3513], ["Ga", 0.496, 0.2432, 0.3523], ["Ga", 0.7519, 0.0004, 0.3535], ["Ga", 0.5042, 0.7553, 0.3493], ["Ga", 0.7501, 0.4999, 0.3501], ["P", 0.125, 0.125, 0.3076], ["P", 0.375, 0.375, 0.3076], ["P", 0.125, 0.625, 0.3076], ["P", 0.375, 0.875, 0.3076], ["P", 0.625, 0.125, 0.3076], ["P", 0.875, 0.375, 0.3076], ["P", 0.625, 0.625, 0.3076], ["P", 0.875, 0.875, 0.3076], ["Ga", 0.0, 0.0, 0.2636], ["Ga", 0.25, 0.25, 0.2636], ["Ga", 0.0, 0.5, 0.2636], ["Ga", 0.25, 0.75, 0.2636], ["Ga", 0.5, 0.0, 0.2636], ["Ga", 0.75, 0.25, 0.2636], ["Ga", 0.5, 0.5, 0.2636], ["Ga", 0.75, 0.75, 0.2636], ["P", 0.125, 0.375, 0.2197], ["P", 0.375, 0.125, 0.2197], ["P", 0.125, 0.875, 0.2197], ["P", 0.375, 0.625, 0.2197], ["P", 0.625, 0.375, 0.2197], ["P", 0.875, 0.125, 0.2197], ["P", 0.625, 0.875, 0.2197], ["P", 0.875, 0.625, 0.2197], ["Ga", 0.0, 0.25, 0.1758], ["Ga", 0.25, 0.0, 0.1758], ["Ga", 0.0, 0.75, 0.1758], ["Ga", 0.25, 0.5, 0.1758], ["Ga", 0.5, 0.25, 0.1758], ["Ga", 0.75, 0.0, 0.1758], ["Ga", 0.5, 0.75, 0.1758], ["Ga", 0.75, 0.5, 0.1758], ["P", 0.125, 0.125, 0.1318], ["P", 0.375, 0.375, 0.1318], ["P", 0.125, 0.625, 0.1318], ["P", 0.375, 0.875, 0.1318], ["P", 0.625, 0.125, 0.1318], ["P", 0.875, 0.375, 0.1318], ["P", 0.625, 0.625, 0.1318], ["P", 0.875, 0.875, 0.1318], ["Ga", 0.9973, 0.9964, 0.0864], ["Ga", 0.2454, 0.2488, 0.0856], ["Ga", 0.0018, 0.4996, 0.0874], ["Ga", 0.2505, 0.7508, 0.0872], ["Ga", 0.4934, 0.0015, 0.0859], ["Ga", 0.7491, 0.2502, 0.0894], ["Ga", 0.501, 0.5003, 0.0901], ["Ga", 0.7502, 0.7585, 0.0867], ["P", 0.1131, 0.3682, 0.0397], ["P", 0.3661, 0.1236, 0.0391], ["P", 0.1311, 0.8785, 0.0406], ["P", 0.374, 0.6164, 0.0455], ["P", 0.6338, 0.3853, 0.0474], ["P", 0.8558, 0.1151, 0.0442], ["P", 0.6179, 0.8785, 0.0401], ["P", 0.8907, 0.6406, 0.0455], ["Ga", 0.9795, 0.2284, 1.0], ["Ga", 0.2184, 0.0185, 0.9897], ["Ga", 0.0376, 0.7326, 0.9962], ["Ga", 0.2619, 0.4827, 0.0007], ["Ga", 0.497, 0.2705, 0.0078], ["Ga", 0.7005, 0.0405, 0.9954], ["Ga", 0.5151, 0.7191, 0.0024], ["Ga", 0.7551, 0.5236, 0.007], ["Lu", 0.5954, 0.3989, 0.8241], ["O", 0.9771, 0.7984, 0.5423], ["Lu", 0.8789, 0.8875, 0.8963], ["O", 0.4146, 0.8228, 0.8692], ["Lu", 0.6412, 0.6225, 0.7214], ["O", 0.8967, 0.2485, 0.9477], ["O", 0.0186, 0.5393, 0.8061], ["O", 0.5976, 0.6103, 0.4605], ["O", 0.066, 0.2269, 0.6731], ["O", 0.0804, 0.0029, 0.494], ["O", 0.1758, 0.8828, 0.6536], ["Lu", 0.0994, 0.7235, 0.8198], ["O", 0.3142, 0.2018, 0.5063], ["Lu", 0.4642, 0.4225, 0.6369], ["O", 0.3029, 0.1107, 0.8184], ["O", 0.223, 0.8349, 0.5597], ["O", 0.8333, 0.5988, 0.7104], ["Lu", 0.3489, 0.8678, 0.6878], ["Lu", 0.6456, 0.9169, 0.5317], ["O", 0.3831, 0.3714, 0.9735], ["O", 0.9121, 0.0779, 0.8817], ["Lu", 0.7674, 0.9104, 0.6504], ["O", 0.0536, 0.385, 0.8853], ["O", 0.7616, 0.8093, 0.4867], ["Lu", 0.5875, 0.9189, 0.7421], ["O", 0.9077, 0.8601, 0.6948], ["Al", 0.9857, 0.9554, 0.539], ["O", 0.3869, 0.3593, 0.8528], ["O", 0.8452, 0.5682, 0.878], ["O", 0.4321, 0.5804, 0.5884], ["O", 0.6086, 0.2712, 0.6515], ["O", 0.499, 0.0787, 0.8955], ["O", 0.4976, 0.0328, 0.686], ["O", 0.6152, 0.9354, 0.6006], ["O", 0.7905, 0.287, 0.7286], ["O", 0.5794, 0.5869, 0.8512], ["O", 0.3098, 0.6596, 0.4893], ["O", 0.42, 0.4039, 0.4718], ["O", 0.0821, 0.3193, 0.5883], ["Lu", 0.1356, 0.6904, 0.5207], ["O", 0.8895, 0.3693, 0.4677], ["O", 0.6391, 0.1689, 0.5644], ["O", 0.8647, 0.2595, 0.5573], ["O", 0.2711, 0.6133, 0.8007], ["Lu", 0.7545, 0.68, 0.8275], ["O", 0.6269, 0.8034, 0.6879], ["O", 0.0208, 0.0669, 0.7672], ["O", 0.9774, 0.7618, 0.9408], ["O", 0.3974, 0.867, 0.7601], ["Lu", 0.0556, 0.1911, 0.9085], ["O", 0.2432, 0.9307, 0.9396], ["O", 0.4008, 0.7949, 0.6309], ["O", 0.2658, 0.6751, 0.6932], ["Lu", 0.714, 0.3597, 0.5873], ["O", 0.6944, 0.1972, 0.4837], ["O", 0.7355, 0.9899, 0.9391], ["O", 0.4518, 0.7704, 0.9513], ["O", 0.7473, 0.008, 0.7629], ["Lu", 0.4299, 0.2658, 0.9127], ["O", 0.6248, 0.5537, 0.6513], ["Lu", 0.8232, 0.6863, 0.5385], ["Lu", 0.2991, 0.5146, 0.7363], ["O", 0.268, 0.4553, 0.6314], ["Lu", 0.4883, 0.5849, 0.521], ["Lu", 0.5099, 0.1005, 0.6153], ["Al", 0.2013, 0.9429, 0.6017], ["Al", 0.7705, 0.1564, 0.5313], ["O", 0.8085, 0.1101, 0.6512], ["O", 0.6074, 0.1766, 0.9733], ["O", 0.1849, 0.8903, 0.8426], ["Lu", 0.899, 0.4087, 0.8412], ["Lu", 0.9185, 0.4607, 0.7475], ["O", 0.629, 0.612, 0.9794], ["Lu", 0.8392, 0.5805, 0.6406], ["Lu", 0.2784, 0.7517, 0.9171], ["O", 0.9753, 0.5876, 0.4938], ["O", 0.4871, 0.5583, 0.7589], ["O", 0.5031, 0.0243, 0.5008], ["Lu", 0.0707, 0.7514, 0.6902], ["O", 0.3937, 0.3745, 0.6983], ["O", 0.8324, 0.0109, 0.5359], ["O", 0.7859, 0.7487, 0.6094], ["Lu", 0.4496, 0.703, 0.8078], ["Lu", 0.1956, 0.4615, 0.838], ["O", 0.9777, 0.3034, 0.7887], ["O", 0.839, 0.5122, 0.5718], ["Lu", 0.7417, 0.187, 0.9099], ["Al", 0.3593, 0.256, 0.8091], ["Lu", 0.3127, 0.0131, 0.8768], ["O", 0.095, 0.1253, 0.9741], ["O", 0.6063, 0.7267, 0.5452], ["Lu", 0.117, 0.2338, 0.7393], ["O", 0.2503, 0.3463, 0.7815], ["O", 0.2527, 0.1828, 0.9047], ["Lu", 0.2976, 0.0071, 0.5185], ["O", 0.8362, 0.496, 0.9568], ["O", 0.2749, 0.1119, 0.7302], ["Lu", 0.8318, 0.1756, 0.783], ["O", 0.0605, 0.0189, 0.5852], ["O", 0.5027, 0.2541, 0.7825], ["O", 0.1596, 0.6252, 0.8807], ["O", 0.3289, 0.0386, 0.5892], ["Lu", 0.2525, 0.3709, 0.5644], ["O", 0.16, 0.5573, 0.5647], ["O", 0.7095, 0.7926, 0.8843], ["O", 0.7554, 0.2646, 0.8399], ["Lu", 0.9815, 0.4116, 0.5333], ["Lu", 0.9743, 0.1736, 0.6172], ["Lu", 0.0006, 0.5587, 0.9229], ["O", 0.3428, 0.8993, 0.4596], ["Lu", 0.5699, 0.7244, 0.6141], ["Lu", 0.2626, 0.6531, 0.6167], ["O", 0.8499, 0.3663, 0.6444], ["Lu", 0.6749, 0.5464, 0.9149], ["O", 0.7597, 0.494, 0.7948], ["O", 0.912, 0.809, 0.8266], ["Lu", 0.5616, 0.8903, 0.9106], ["Lu", 0.444, 0.2036, 0.7191], ["Lu", 0.2186, 0.9741, 0.7785], ["O", 0.4283, 0.286, 0.5859], ["Al", 0.7614, 0.2538, 0.6744], ["O", 0.0343, 0.6088, 0.6452], ["O", 0.1013, 0.4424, 0.7198], ["O", 0.1001, 0.8135, 0.7566], ["O", 0.5956, 0.4251, 0.5381], ["Lu", 0.9176, 0.9061, 0.7613], ["O", 0.1559, 0.3847, 0.5023], ["O", 0.6366, 0.7564, 0.7776], ["O", 0.1594, 0.6086, 0.9718], ["Lu", 0.5106, 0.255, 0.517], ["O", 0.6149, 0.3613, 0.9004], ["Lu", 0.09, 0.4167, 0.6516]]}, "definitions": "The barrier for holes is the channel's valence edge less the insulator's, and that for electrons is the insulator's conduction edge less the channel's. By our own rule, the glass's valence edge passes over one filled level for every 20 anions, which in oxides usually puts it 0.2 to 0.7 eV under the highest, and with nitrogen can put it further. Its conduction edge passes over up to as many empty levels that are spread over fewer than ten atoms.", "run_times": ["r²SCAN and HSE06 on the channel's crystal in our DFT code (8 atoms): 15 s on 16 vCPUs (AMD EPYC).", "melt, quench and vibrations of the glass with PET-MAD, 6 runs (100 atoms): 1,459 to 2,030 s each on 4 vCPUs (AMD EPYC, Intel Xeon).", "r²SCAN relaxation of the glass in our DFT code, 6 runs (100 atoms): 178 to 624 s each on 16 vCPUs (AMD EPYC, Intel Xeon).", "levels of the glass in our DFT code, once with HSE06 and twice with dielectric-dependent PBE0, 6 runs (100 atoms): 453 to 827 s each on 16 vCPUs (AMD EPYC, Intel Xeon).", "melt and quench of the insulator on the channel with PET-MAD, 10 runs (220 atoms): 677 to 1,339 s each on 16 vCPUs (AMD EPYC, Intel Xeon).", "r²SCAN relaxation of the stack in our DFT code, 10 runs (220 atoms): 313 to 655 s each on 16 vCPUs (AMD EPYC, Intel Xeon)."]}